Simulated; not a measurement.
{"formula": "Hf2Ni2Rh4C", "space_group": "I4/mmm", "property": "electric field gradients and quadrupole couplings", "method": {"name": "r²SCAN", "program": "our DFT code", "known_error": "In our tests on 74 crystals, 83 quadrupole couplings of various elements lay typically 10% from the measured ones, and within 25% four times in five, though small ones can be far off."}, "notes": ["The gradients are for atoms at rest. Vzz is the tensor's principal value of largest size. A coupling is the size of eQVzz/h, for the isotope's tabulated quadrupole moment Q (Stone, IAEA, INDC(NDS)-0833, 2021).", "Spin–orbit coupling is left out, which can move the gradients at and beside Hf. In our tests it moved some heavy elements' by next to nothing, and Bi's in Bi₂Se₃ by over half.", "The gradient at Ni is less sure than the known error says. In our repeats of gradients over 0.3 × 10²¹ V/m² that passed our other checks, our DFT code's and VASP's sizes differed by over a quarter at 17 of 48 sites of Ni and 12 of 44 of Ir, against 4% of all others."], "caution": "Some of these results are doubtful; see the notes after them.", "values": {"sites": {"Hf": {"Vzz_1e21_V_per_m2": -3.82, "asymmetry": 0.0, "Vzz_axis": "along c", "isotope": "177Hf", "quadrupole_coupling_size_MHz": 311, "highest_NQR_line_MHz": 66.7}, "Ni": {"Vzz_1e21_V_per_m2": 2.19, "asymmetry": 0.0, "isotope": "61Ni", "quadrupole_coupling_size_MHz": 8.6, "highest_NQR_line_MHz": 4.3}, "Rh": {"Vzz_1e21_V_per_m2": -4.23, "asymmetry": 0.86}, "C": {"Vzz_1e21_V_per_m2": -0.31, "asymmetry": 0.0}}}, "structure": {"cell": {"a": 5.653, "c": 7.534}, "sites": [["Hf", "4d", 0, 0.5, 0.25], ["Ni", "4e", 0, 0, 0.2508], ["Rh", "8h", 0.2538, 0.2538, 0], ["C", "2a", 0, 0, 0]], "relaxed_in": "r²SCAN", "starting_structure": "a guess, made by putting other elements into another crystal's structure, and relaxing or resizing it with learned potentials"}, "ground_state": {"method": "r²SCAN", "program": "our DFT code", "energy_above_hull_meV_per_atom": 0, "magnetic_order": "none"}, "notes_on_the_results": {"notes": ["At Ni, Rh and C, a coarser mesh of k-points may change the gradient by up to a quarter, or by 0.04 × 10²¹ V/m² where it is small.", "Where the asymmetry is near 1, Vzz's sign and axis say little."]}, "run_times": {"this_property": ["Our DFT code, r²SCAN single point with electric field gradients (9 atoms, 15×15×15 k-mesh): 34 s on 16 vCPUs (Intel Xeon).", "Our DFT code, r²SCAN single point with electric field gradients (9 atoms, 1,536 k-points): 36 s on 4 vCPUs (AMD EPYC).", "Together these used 11 vCPU-minutes."]}}